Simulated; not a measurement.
{"formula": "Li3US4", "space_group": "I4/mmm", "property": "electric field gradients and quadrupole couplings", "method": {"name": "r²SCAN", "program": "dft", "known_error": "In our tests on 74 crystals, none a known magnet or with a U, 83 quadrupole couplings lay typically 10% from the measured ones, but small ones can be far off, and in four salts with nearly degenerate d orbitals Fe's Mössbauer splittings were mostly 1.6 to 3 times too large."}, "notes": ["The gradients are for atoms at rest. Vzz is the tensor's principal value of largest size. A coupling is the size of eQVzz/h, for the isotope's tabulated quadrupole moment Q (Stone, IAEA, INDC(NDS)-0833, 2021). A site's number counts its element's sites in the structure's order.", "Spin–orbit coupling is left out, which can move the gradients at and beside U. In our tests it moved some heavy elements' by next to nothing, and Bi's in Bi₂Se₃ by over half.", "The gradients are those of the magnetic state, whose order, uneven filling of the orbitals or slight distortion can give a site a gradient or an asymmetry that the structure's symmetry forbids. Where it makes a site's atoms differ, the largest is given. An NQR line leaves out the hyperfine field of that order, which would split it.", "The remaining notes are on the crystal's structure and ground state.", "A partly filled 5f shell has several states in r²SCAN, and a calculation can end in one that is up to 0.1 eV per atom above the lowest, with another gap and another ranking of the magnetic orders.", "The ground state's moments on uranium are the spins alone, without the orbital moments that spin–orbit coupling brings. The real moments on uranium, and their order, may be quite different, or they may vanish.", "r²SCAN puts the filled 5f levels of uranium too high and the empty ones too low, so the real gap may be much wider than r²SCAN's.", "With spin–orbit coupling a gap in r²SCAN is usually too narrow, so it needn't be nearer the real one than the gap without.", "r²SCAN can choose the wrong magnetic order, or give one to a crystal that really has none."], "caution": "The crystal's structure or ground state is in some doubt; see the notes after the results.", "values": {"sites": {"Li1": {"Vzz_1e21_V_per_m2": 0.0}, "Li2": {"Vzz_1e21_V_per_m2": 0.006, "asymmetry": 0.0, "Vzz_axis": "along c (towards a neighbouring S)", "isotope": "7Li", "quadrupole_coupling_size_MHz": 0.0054, "highest_NQR_line_MHz": 0.0027}, "U": {"Vzz_1e21_V_per_m2": null}, "S1": {"Vzz_1e21_V_per_m2": -2.35, "asymmetry": 0.2, "isotope": "33S", "quadrupole_coupling_size_MHz": 3.94, "highest_NQR_line_MHz": 1.98}, "S2": {"Vzz_1e21_V_per_m2": -0.56, "asymmetry": 0.01, "isotope": "33S", "quadrupole_coupling_size_MHz": 0.947, "highest_NQR_line_MHz": 0.474}}}, "structure": {"cell": {"a": 5.353, "c": 10.463}, "sites": [["Li", "2a", 0, 0, 0], ["Li", "4d", 0, 0.5, 0.25], ["U", "2b", 0, 0, 0.5], ["S", "4c", 0, 0.5, 0], ["S", "4e", 0, 0, 0.2611]], "relaxed_in": "r²SCAN", "starting_structure": "a calculated one from the Alexandria database"}, "ground_state": {"method": "r²SCAN", "program": "dft", "energy_above_hull_meV_per_atom": 12, "magnetic_order": "antiferromagnetic"}, "notes_on_the_results": {"notes": ["In 10²¹ V/m², Vzz comes out as −29.1 (asymmetry 0.00) at U. That isn't given as a value, since the f shell may be partly filled, and this calculation can't be relied on for which of its orbitals are filled.", "At Li1, Vzz is under 0.005 in size, and is counted as zero.", "The remaining notes are on the crystal's structure and ground state.", "The crystal lies 12 meV per atom above another structure of this formula, one built by analogy with a form of K₃US₄, in space group P2/c."]}, "run_times": {"this_property": ["r²SCAN single point with electric field gradients (16 atoms, 128 k-points, spin-polarised): 10 s on 16 vCPUs (AMD EPYC)."]}}